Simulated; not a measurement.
{"formula": "SrCaS2", "space_group": "P4/nmm", "property": "phonon spectrum", "method": {"name": "harmonic phonons by finite displacements in r²SCAN+rVV10", "program": "The DFT code for the forces and phonopy 4.13 for the interpolation, with our own scripts for the force constants and sums", "known_error": "In our tests of r²SCAN on insulators without moments, the highest optical frequency at Γ, without any longitudinal shift, was typically 1.3% from the measured one (91 crystals) and the entropy at 298 K 1.2% (62), with nine in ten within about 6 and 4%, but one soft polar mode was 30% too low."}, "notes": ["The force constants are from frozen waves at 12 distinct wavevectors, on a superlattice that is at least 16 Å across.", "The LO–TO splitting is from Born charges and ε∞ found by perturbation theory with r²SCAN.", "The optical frequencies at Γ are without the shift of the longitudinal modes.", "The sums over the modes are given whether or not the crystal survives to each temperature, and leave out anharmonicity and thermal expansion.", "An instability between the calculated wavevectors could be missed, as could a weak one to a uniform strain.", "The Debye temperature is that of a Debye spectrum with the same mean frequency, and can lie far from the usual one, which rests on the sound waves.", "The dispersion's lines are in the reciprocal axes of the conventional cell, and run from Γ up to the wave that doubles the primitive cell. A point with * is interpolated, which is least sure for the lowest branches, and can make a real mode imaginary. At ζ = 0 the longitudinal modes have their shift for that direction.", "The remaining notes are on the crystal's structure and ground state.", "The gap in r²SCAN+rVV10 is typically 20 to 30% too narrow, by our tests."], "caution": "The crystal's structure or ground state is in some doubt; see the notes after the results.", "values": {"has_imaginary_modes": false, "highest_frequency_cm-1": 344, "optical_frequencies_at_gamma_cm-1": [71, 71, 78, 78, 113, 113, 133, 160, 183, 183, 184, 190, 190, 197, 230, 230, 234, 234, 247, 276, 291], "highest_longitudinal_frequency_at_gamma_cm-1": 344, "frequencies_at_zone_boundary_cm-1": {"Z": [40, 40, 45, 45, 84, 89, 89, 91, 112, 112, 160, 183, 183, 190, 190, 200, 226, 230, 230, 234, 234, 255, 288, 341], "M": [96, 96, 97, 97, 127, 127, 145, 145, 168, 168, 168, 168, 191, 191, 202, 202, 210, 210, 246, 246, 251, 251, 254, 254], "X": [102, 102, 124, 124, 133, 133, 145, 145, 167, 167, 175, 175, 191, 191, 216, 216, 223, 223, 247, 247, 258, 258, 278, 278], "A": [102, 102, 108, 108, 120, 120, 148, 148, 156, 156, 168, 168, 191, 191, 203, 203, 209, 209, 246, 246, 254, 254, 254, 254], "R": [104, 104, 124, 124, 133, 133, 144, 144, 167, 167, 180, 180, 194, 194, 208, 208, 223, 223, 238, 238, 260, 260, 284, 284]}, "dispersion_cm-1": {"(ζ, 0, 0)": {"ζ = 0": [0, 0, 0, 71, 71, 78, 78, 113, 113, 133, 160, 183, 184, 190, 190, 197, 210, 230, 234, 234, 247, 276, 291, 320], "ζ = 1/8*": [31, 42, 58, 81, 86, 89, 94, 117, 127, 133, 163, 182, 184, 188, 188, 205, 206, 230, 233, 238, 249, 279, 292, 316], "ζ = 1/4": [60, 79, 101, 103, 108, 114, 117, 126, 142, 156, 176, 178, 181, 188, 192, 200, 215, 227, 229, 245, 250, 281, 292, 305], "ζ = 3/8*": [84, 108, 112, 119, 121, 134, 135, 146, 154, 171, 172, 177, 185, 193, 203, 217, 221, 224, 225, 250, 251, 274, 285, 289], "ζ = 1/2": [102, 102, 124, 124, 133, 133, 145, 145, 167, 167, 175, 175, 191, 191, 216, 216, 223, 223, 247, 247, 258, 258, 278, 278]}, "(ζ, ζ, 0)": {"ζ = 0": [0, 0, 0, 71, 71, 78, 78, 113, 113, 133, 160, 183, 184, 190, 190, 197, 210, 230, 234, 234, 247, 276, 291, 320], "ζ = 1/8*": [42, 43, 84, 87, 94, 103, 103, 126, 133, 135, 165, 184, 185, 186, 194, 200, 205, 234, 235, 239, 249, 278, 291, 308], "ζ = 1/4": [72, 73, 105, 114, 121, 132, 146, 149, 149, 156, 175, 187, 187, 194, 196, 200, 207, 237, 240, 245, 246, 264, 273, 277], "ζ = 3/8*": [90, 90, 104, 121, 124, 139, 139, 146, 165, 166, 183, 183, 185, 189, 198, 206, 207, 223, 243, 245, 248, 252, 258, 259], "ζ = 1/2": [96, 96, 97, 97, 127, 127, 145, 145, 168, 168, 168, 168, 191, 191, 202, 202, 210, 210, 246, 246, 251, 251, 254, 254]}, "(0, 0, ζ)": {"ζ = 0": [0, 0, 0, 71, 71, 78, 78, 113, 113, 133, 161, 183, 183, 184, 190, 190, 230, 230, 234, 234, 247, 255, 276, 344], "ζ = 1/8*": [11, 11, 23, 67, 67, 81, 81, 113, 113, 130, 160, 183, 183, 187, 190, 190, 230, 230, 234, 234, 243, 255, 278, 344], "ζ = 1/4*": [22, 22, 46, 60, 60, 85, 85, 112, 112, 121, 159, 183, 183, 190, 190, 193, 230, 230, 234, 234, 236, 255, 283, 343], "ζ = 3/8*": [32, 32, 52, 52, 67, 88, 88, 106, 112, 112, 160, 183, 183, 190, 190, 198, 229, 230, 230, 234, 234, 255, 287, 342], "ζ = 1/2": [40, 40, 45, 45, 84, 89, 89, 91, 112, 112, 160, 183, 183, 190, 190, 200, 226, 230, 230, 234, 234, 255, 288, 341]}}, "density_of_states": {"bin_width_cm-1": 20, "percent_of_modes": [0, 0, 1, 2, 6, 10, 10, 8, 10, 15, 7, 9, 11, 6, 3, 1, 0, 0]}, "mean_frequency_cm-1": 181, "mean_frequency_by_element_cm-1": {"Sr": 132, "Ca": 172, "S": 209}, "debye_temperature_of_the_mean_frequency_K": 347, "widest_gap_cm-1": 0, "zero_point_energy_meV_per_atom": 33.6, "vibrational_free_energy_meV_per_atom": {"50 K": 33, "100 K": 31, "200 K": 14, "298 K": -13, "600 K": -139, "1000 K": -364}, "vibrational_entropy_J_per_K_mol_atoms": {"50 K": 2.1, "100 K": 9.0, "200 K": 21.9, "298 K": 30.9, "600 K": 47.7, "1000 K": 60.3}, "isochoric_heat_capacity_J_per_K_mol_atoms": {"50 K": 5.5, "100 K": 14.7, "200 K": 21.5, "298 K": 23.3, "600 K": 24.5, "1000 K": 24.8}, "isochoric_specific_heat_at_298_K_J_per_g_K": 0.485, "mean_on_site_force_constant_N_per_m": {"Sr": 103, "Ca": 76, "S": 88}, "rms_displacement_along_one_axis_at_298_K_Å": {"Sr": 0.086, "Ca": 0.095, "S": 0.09}, "rms_displacement_along_one_axis_at_0_K_Å": {"Sr": 0.041, "Ca": 0.052, "S": 0.053}, "rms_displacement_by_axis_at_298_K_Å": {"Sr": {"c": 0.09, "perpendicular to c": 0.083}, "Ca": {"c": 0.087, "perpendicular to c": 0.099}, "S": {"c": 0.089, "perpendicular to c": 0.091}}}, "structure": {"origin_choice": 2, "cell": {"a": 4.149, "c": 11.676}, "sites": [["Sr", "2c", 0.25, 0.25, 0.1288], ["Ca", "2c", 0.25, 0.25, 0.6211], ["S", "2c", 0.25, 0.25, 0.3813], ["S", "2c", 0.25, 0.25, 0.8683]], "relaxed_in": "r²SCAN+rVV10", "starting_structure": "a calculated one from the Open Quantum Materials Database"}, "ground_state": {"method": "r²SCAN+rVV10", "program": "dft", "energy_above_hull_meV_per_atom": 23, "magnetic_order": "none"}, "notes_on_the_results": {"notes": ["The zone's boundary is listed only where a wave doubles the cell. The softest mode there has 70% of its kinetic energy on Sr and 26% on S, and moves the atoms mostly perpendicular to c.", "The spectrum has no gap wider than 6 cm⁻¹.", "The remaining notes are on the crystal's structure and ground state.", "Another structure of this formula, one from Alexandria in space group R-3m, lies 10 meV per atom below the crystal."]}, "run_times": {"this_property": ["r²SCAN+rVV10 single point, 9 runs (8 atoms, 128 k-points): 10 to 47 s each on 4 vCPUs, summing to 3.5 min.", "r²SCAN+rVV10 single point, 38 runs: from 9 s (16 atoms, 64 k-points) to 38 s (32 atoms, 32 k-points) on 16 vCPUs, summing to 14 min.", "r²SCAN DFPT permittivity and Born charges with their ground state (8 atoms, 100 k-points, further k-points of its own for the field's response): 10 s on 16 vCPUs (Intel Xeon).", "phonopy, phonon spectrum and thermal properties from given force constants (8 atoms): 2 s on 4 vCPUs (Intel Xeon).", "phonopy, phonon density of states from given force constants (8 atoms): 3 s on 4 vCPUs (Intel Xeon).", "phonopy, phonon dispersion from given force constants (8 atoms): 2 s on 4 vCPUs (Intel Xeon).", "Together these used 4.0 vCPU-hours."]}}